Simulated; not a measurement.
{"formula": "LaFe2SnO6", "space_group": "P1", "property": "relaxed structure and formation energy", "method": {"name": "r²SCAN+U (U = 2.5 eV on Fe)", "program": "dft", "known_error": "On oxides and halides with a U in our tests, it missed measured formation enthalpies by 0.03 eV per atom and volumes by 1% on average. Its competing phases and elements may have used any of our builds. Put on one zero, their energies agreed within 0.13 meV per atom in nine of ten, but about one magnetic run in fifty ended in another state."}, "notes": ["A learned potential took the relaxation's first steps, and DFT finished it. No distortion of lower symmetry was looked for, except any that an order of spins or orbitals brings, so the crystal may be unstable against one.", "The values with spin–orbit coupling rest on a further run, with no atom moved and the spins started along c. All the others leave it out.", "The hull is built from a list of measured and predicted phases of these elements, in the same method. Most of those were relaxed by a learned potential and then loosely by DFT, which in a few left the potential's cell as it was.", "The energies of the metals with a U, and of O₂, F₂ and Cl₂, each have a shift that is fitted to measured formation enthalpies.", "A label such as Fe1 counts that element's sites, in the structure's order.", "Our list of phases has no other structure of this formula, so none was compared.", "In our tests on oxides, the gap in r²SCAN with a U missed measured ones by 0.5 eV on average, and was about as often too wide as too narrow.", "r²SCAN+U can choose the wrong magnetic order, or give one to a crystal that really has none."], "caution": "Some of these results are doubtful; see the notes after them.", "structure": {"cell": {"a": 5.412, "b": 5.415, "c": 5.744, "alpha": 116.78, "beta": 91.15, "gamma": 119.84}, "sites": [["La", "1a", 0, 0, 0], ["Fe", "1a", 0.2243, 0.4511, 0.6675], ["Fe", "1a", 0.7428, 0.4782, 0.1989], ["Sn", "1a", 0.5261, 0.0558, 0.572], ["O", "1a", 0.1273, 0.5861, 0.397], ["O", "1a", 0.3912, 0.3307, 0.8762], ["O", "1a", 0.4425, 0.2806, 0.4021], ["O", "1a", 0.5481, 0.9327, 0.8683], ["O", "1a", 0.8255, 0.967, 0.4013], ["O", "1a", 0.9435, 0.4932, 0.8649]], "relaxed_in": "r²SCAN+U (U = 2.5 eV on Fe)", "before_relaxation": {"source": "a calculated one from the Alexandria database", "space_group": "P1", "cell": {"a": 5.47, "b": 5.471, "c": 5.835, "alpha": 116.87, "beta": 90.85, "gamma": 119.83}, "sites": [["La", "1a", 0, 0, 0], ["Fe", "1a", 0.2217, 0.4446, 0.659], ["Fe", "1a", 0.74, 0.4739, 0.1957], ["Sn", "1a", 0.5246, 0.0509, 0.5669], ["O", "1a", 0.1287, 0.5777, 0.3892], ["O", "1a", 0.379, 0.3159, 0.8656], ["O", "1a", 0.4364, 0.2695, 0.3924], ["O", "1a", 0.5517, 0.9239, 0.8583], ["O", "1a", 0.8252, 0.9634, 0.3931], ["O", "1a", 0.9404, 0.4936, 0.8561]]}}, "values": {"formation_energy_eV_per_atom": -2.235, "energy_above_hull_meV_per_atom": 86, "band_gap_eV": 1.27, "gap_is_direct": false, "least_direct_gap_eV": 2.04, "density_g_per_cm3": 6.24, "volume_Å3_per_atom": 12.37, "magnetic_order": "ferrimagnetic", "kind_of_order_is_decided_in_this_method": true, "net_moment_μB_per_formula_unit": 1.0, "formation_energy_with_spin_orbit_eV_per_atom": -2.233, "band_gap_with_spin_orbit_eV": 1.27, "dimensions_of_bonding": 3, "is_polar": true, "nearest_neighbours_Å": {"Fe–O": 1.96, "Sn–O": 2.06, "La–O": 2.34}, "neighbours": {"La": "6 O at 2.34 to 2.64 Å [LaO₆ octahedron, uneven bonds, angles 68 to 114°; 3 more O at 3.19 to 3.24 Å]", "Fe1": "6 O at 1.96 to 2.14 Å [FeO₆ octahedron, angles 80 to 98°]", "Fe2": "6 O at 2.02 to 2.28 Å [FeO₆ octahedron, uneven bonds, angles 73 to 102°]", "Sn": "6 O at 2.06 to 2.14 Å [SnO₆ octahedron, angles 78 to 105°]", "O1, O2, O3 and O5": "2 Fe at 1.98 to 2.17 Å, 1 Sn at 2.06 to 2.14 Å and 1 La at 2.37 to 2.64 Å", "O4 and O6": "2 Fe (1 at 1.96 to 1.97 and 1 at 2.24 to 2.28 Å), 1 Sn at 2.11 to 2.12 Å and 1 La at 2.34 Å"}, "shortest_distances_of_other_pairs_Å": {"Fe–Sn": 3.05, "La–Fe": 3.21, "La–Sn": 3.73, "Fe–Fe": 3.81}, "lowest_mixture_of_other_formulas": [{"formula": "La2Sn2O7", "space_group": "Fd-3m", "share_of_atoms": 0.55, "formation_energy_eV_per_atom": -2.907, "structure_is_from": "the Materials Project"}, {"formula": "Fe3O4", "space_group": "Imma", "share_of_atoms": 0.438, "formation_energy_eV_per_atom": -1.65, "structure_is_from": "the Materials Project"}, {"formula": "Fe", "share_of_atoms": 0.013}], "energy_above_that_mixture_meV_per_atom": 86}, "notes_on_the_results": {"notes": ["Through its 6 O, La shares a face with 1 Fe, edges with 3 Fe, and corners with 3 Fe and 6 Sn. Through its 6 O, Fe1 shares a face with 1 La, edges with 3 Sn, and corners with 3 La and 6 Fe (Fe–O–Fe 131 to 151°). Through its 6 O, Fe2 shares a face with 1 Sn, edges with 3 La, and corners with 6 Fe (Fe–O–Fe 131 to 151°) and 3 Sn. Through its 6 O, Sn shares a face with 1 Fe, edges with 3 Fe, and corners with 6 La and 3 Fe.", "The formation energy is relative to double hcp La, Fe's fitted energy, grey Sn and O₂'s fitted energy.", "The lowest calculated mixture of competing phases rests on the fitted energy of Fe, with which that metal's compounds are usually off by 0.1 eV for each of its atoms, and seldom by over 0.3. Alloys and other metal-rich compounds of Fe are left out in r²SCAN+U, and one of them might lower the mixture.", "Occupations of the d shells' natural orbitals, out of 1 for each spin, with U = 2.5 eV on Fe: Fe1, majority 1.00 × 3, 0.99 × 2 and minority 0.27, 0.26, 0.10 × 2, 0.08; Fe2, majority 1.00, 0.99 × 3, 0.98 and minority 0.97, 0.14, 0.08, 0.04 × 2.", "The electrons with a U may settle in several states, and this is the lowest that a search found in this cell.", "The band gap runs from the top of the valence bands at the zone-boundary point k = (0, 0, 0.5) in the majority spin to the bottom of the conduction bands at Γ in the other. The least direct gap within one spin lies at Γ. Here k is in the reciprocal axes of the conventional cell."]}, "run_times": {"relaxation_and_ground_state": ["The learned potential PET-OMat, first guess at the structure, which DFT may not use (10 atoms): 8 s on 4 vCPUs (AMD EPYC).", "r²SCAN+U single point, 11 runs (10 atoms): from 14 s (48 k-points, spin-polarised, light settings) to 53 s (100 k-points, spin-polarised) on 4 vCPUs (AMD EPYC), summing to 5.6 min.", "r²SCAN+U single point, 14 runs (20 atoms, 40 k-points, spin-polarised, light settings): 11 to 19 s each on 16 vCPUs, summing to 3.3 min.", "r²SCAN+U search for the lowest filling of the orbitals, 2 runs (10 atoms, 3×3×3 k-mesh, spin-polarised, light settings): 24 to 96 s each on 4 vCPUs (AMD EPYC).", "r²SCAN+U relaxation, 4 runs (10 atoms, spin-polarised): from 37 s (100 k-points, 9 steps) to 44 s (7×7×7 k-mesh, 2 steps) on 16 vCPUs (AMD EPYC), summing to 2.8 min.", "r²SCAN+U single point with band energies, 2 runs (10 atoms, 7×7×7 k-mesh, spin-polarised): 29 s (bands at 29 k-points) and 58 s (bands at 260 k-points) on 16 vCPUs (AMD EPYC).", "r²SCAN+U single point with band energies (10 atoms, 48 k-points, bands at 17 k-points, spin-polarised): 20 s on 4 vCPUs (AMD EPYC).", "r²SCAN+U+SOC single point with band energies (10 atoms, 48 k-points, bands at 17 k-points): 27 s on 16 vCPUs (AMD EPYC).", "Together these used 2.7 vCPU-hours."]}}